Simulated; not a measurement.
{"film": "amorphous Sc₂O₃", "guest": "Mg", "method": "Plane-wave PAW DFT in our DFT code, at Γ, in fixed periodic cells with one added atom of the guest. Many starts were proposed by a learned potential, and r²SCAN found every structure here, with a cutoff of 330 eV, coarse grids and a held total spin. Energies are single points at those structures, with a free spin and the program's search for lower electronic states, in r²SCAN, r²SCAN+rVV10 and PBEsol at 570 eV, and in HSE06 and DD-PBE0 at 510 eV. (The cutoffs are smooth, and the program's warnings quote their upper ends, 10% higher.) Another method may prefer another site, spin or path than r²SCAN's. DD-PBE0 is PBE0 with 1/ε∞ of exact exchange, here 0.23. A full shell with a wide gap was tested for a magnetic state only in r²SCAN. There is no spin–orbit coupling, and no thermal or zero-point term. A cell's highest filled and lowest empty Kohn–Sham levels are given where they lie at the guest, shifted for its images, which can put them outside the gap.", "cells": "The film is modelled by 6 periodic cells, with no surface, which were chosen from 11 for a low energy and a wide gap. First the learned potential PET-MAD-S 1.6 quenched them from the melt at a median rate of about 300 K/ps, with springs to keep hot anions from pairing. r²SCAN, in an earlier build of our DFT code, then aged each by keeping whichever of over 100 local disturbances lowered it, and r²SCAN+rVV10 relaxed it to zero stress. This record uses 2 of them.", "check_against_measurements": "We found no measured energy of solution or charge level to check these against. Ten ions' bonds in silica, two silicate glasses and As₂Se₃ were a mean of 3.7% from those in X-ray absorption, and mostly too long, which missed our mark of 3%. The measured ions have compensating charges nearby, which these lack, and six are in a glass of another composition.", "known_errors": "Cells scatter by a median 0.14 eV, and in 10 trials another seed's first search moved the stablest energy by a mean of 0.15 eV (each about 6% of a typical one), and at worst by 0.65 eV. In cells four times as large, 9 energies at charge +1 moved by a mean of 0.02 eV (about 1%), 16 at +2 by 0.10 eV (2%), and 10 at higher charges by 0.25 eV (5%), and at worst by 0.53 eV. About a tenth of charged sites have a potential that is centred away from the guest, and can be further off. VASP's r²SCAN, at the same structures, differed from 21 energies of solution by a mean of 0.04 eV (1.5%). A search twice as hard found a site over 0.1 eV lower for 16 of 81 charges, and ended that much higher for 3. Real films have rarer and deeper sites, and other defects, than a few small cells do, and their density may differ.", "film_alone": {"atoms_in_a_cell": {"O": 63, "Sc": 42}, "density_g_per_cm3": 3.88, "r²SCAN_permittivity_at_Γ_as_a_median_of_three_cells": {"static": 20.17, "optical": 4.29}, "gap_at_Γ_eV": {"r²SCAN": 4.35, "r²SCAN+rVV10": 4.34, "PBEsol": 3.83, "HSE06": 5.58, "DD-PBE0": 6.14}}, "definitions": "An energy of solution is that of moving one atom from its own crystal (hcp Mg, relaxed in each semilocal method on a dense mesh), or from the vacuum, to the lowest site found in a cell. Any electrons go to or from the middle of that method's gap. A real contact sets another Fermi level, and each eV higher adds the charge × 1 eV, so a negative energy needn't mean that the metal dissolves. A charge is the whole cell's, and needn't be the guest's oxidation state. Its images are corrected by Kumagai and Oba's scheme. Charges from 0 to +2 were tried. A learned potential relaxed over 100 starts in a cell, in its voids and its bonds, and at each charge r²SCAN relaxed the lowest few and some others. In cell 1 r²SCAN also started from low sites found there for Co, Rh and Ag. In cell 2 r²SCAN also started from low sites found there for Au, Ir and Ag. The guest replaces no atom, so a slow reaction with the film could end lower. A charge has values only if r²SCAN leaves no loose electron, hole or spin in the film in at least half of the cells, though the film's own bonds may take up or give a pair of electrons. A level under 0 or over the gap lies in a band. Two of the film's atoms count as bonded up to 0.33 Å over their covalent radii's sum, unless both are Si, Ge, B or P and they share two or more N, O or C neighbours. A bond is listed as broken or made only if their distance also changes by over 0.5 Å, and a metal's contacts with metals, Si or Ge aren't listed.", "stablest_charge_at_mid-gap": {"r²SCAN": "+2", "r²SCAN+rVV10": "+2", "PBEsol": "+2", "HSE06": "+2", "DD-PBE0": "+2"}, "its_mean_energy_of_solution_eV": {"from_its_crystal": {"r²SCAN+rVV10": -3.15, "PBEsol": -2.89}, "from_the_free_atom": {"r²SCAN": -4.75, "r²SCAN+rVV10": -4.97, "PBEsol": -4.6, "HSE06": -4.64, "DD-PBE0": -4.61}}, "methods_agree_on": {"the_sign_from_its_crystal": true, "the_sign_from_the_free_atom": true}, "by_charge": {"+2": {"mean_from_its_crystal_eV": {"r²SCAN+rVV10": -3.15, "PBEsol": -2.89}, "mean_from_the_free_atom_eV": {"r²SCAN": -4.75, "r²SCAN+rVV10": -4.97, "PBEsol": -4.6, "HSE06": -4.64, "DD-PBE0": -4.61}, "r²SCAN_lowest_sites": {"cell 1": {"from_its_crystal_eV": -3.46, "charge_correction_in_that_eV": 0.15, "film's_bonds_changed": {"broken": {"Sc–O": 16}, "made": {"Sc–O": 14}}, "neighbours_Å": "O 1.98, O 1.99, O 2.03, O 2.06, O 2.32, O 2.38", "guest's_Bader_charge_e": 1.75, "cell's_moment_μB": 0, "atoms_within_3.6_Å_of_the_guest_xyz": "O 1.46 0.81 -1.07; O -1.02 -0.65 -1.58; O 0.87 -1.60 0.89; O -1.64 -0.49 1.14; O 0.83 1.18 1.81; O -1.19 2.03 -0.37; Sc -0.93 -2.55 1.24; Sc 2.58 1.48 0.56; Sc -0.78 0.28 2.93; Sc 0.47 2.64 -1.52; Sc -2.02 0.97 -2.18; Sc -0.23 2.98 1.32; Sc -2.96 -1.44 -0.39; Sc 2.58 -0.40 -2.32"}, "cell 2": {"charge_correction_in_that_eV": 0.35, "film's_bonds_changed": {"broken": {"Sc–O": 8}, "made": {"Sc–O": 6}}, "neighbours_Å": "O 1.99, O 2.03, O 2.04, O 2.05, O 2.10", "guest's_Bader_charge_e": 1.75, "cell's_moment_μB": 0, "atoms_within_3.6_Å_of_the_guest_xyz": "O 0.45 0.60 1.84; O -1.66 0.77 -0.89; O 1.02 1.67 -0.60; O -0.93 -1.83 -0.04; O 1.61 -0.77 -1.10; Sc 2.02 1.83 1.11; Sc 0.39 -2.41 -1.68; Sc -0.58 2.41 -1.69; Sc -2.68 -1.13 -0.89; Sc 2.11 1.05 -2.30; Sc 0.64 -0.82 3.17; O -1.41 -1.48 -2.73"}}}}, "charges_with_no_value": {"0": "In r²SCAN an electron lies in the film, away from the guest, in most or all of the cells.", "+1": "In r²SCAN an electron lies in the film, away from the guest, in most or all of the cells."}, "run_times": ["the guest's starting places, by geometry alone, 2 runs: 8 to 10 s each on 4 vCPUs (AMD EPYC 9755).", "relaxations with a learned potential, and not DFT, 12 runs (106 atoms): 5 to 18 s each on one shared H100.", "relaxations at each charge, in r²SCAN at the searches' cutoff, in our DFT code, 2 runs (106 atoms): 34 to 45 s each on one H100.", "relaxations at each charge, in r²SCAN at the searches' cutoff, in our DFT code, 4 runs (106 atoms): 1 to 291 s each on 4 vCPUs (AMD EPYC 9755).", "single points in r²SCAN, then r²SCAN+rVV10, then PBEsol, with the search for lower states, in our DFT code, 4 runs (105 to 106 atoms): 90 to 178 s each on 8 vCPUs (AMD EPYC, AMD EPYC 9755).", "single points in HSE06, then DD-PBE0, with the search for lower states, in our DFT code, 2 runs (105 atoms): 17 to 23 s each on one H200.", "relaxations of the film with the guest taken out, in r²SCAN at the searches' cutoff, in our DFT code, 2 runs (105 atoms): 79 to 158 s each on 4 vCPUs (AMD EPYC 9755).", "single points in r²SCAN, with the search for lower states, in our DFT code, 2 runs (105 atoms): 80 to 123 s each on 8 vCPUs (AMD EPYC 9755).", "single points in HSE06, then DD-PBE0, with the search for lower states, in our DFT code, 2 runs (106 atoms): 21 to 24 s each on one H100.", "the free atom in r²SCAN, in our DFT code (1 atoms): 39 s on 8 vCPUs (AMD EPYC).", "the free atom in r²SCAN+rVV10, in our DFT code (1 atoms): 51 s on 8 vCPUs (AMD EPYC).", "the free atom in PBEsol, in our DFT code (1 atoms): 7 s on 8 vCPUs (AMD EPYC).", "the free atom in HSE06, in our DFT code (1 atoms): 27 s on 8 vCPUs (AMD EPYC).", "the free atom in DD-PBE0, in our DFT code (1 atoms): 65 s on 8 vCPUs (AMD EPYC).", "the guest's own crystal, relaxed in r²SCAN, in our DFT code (2 atoms): 18 s on 8 vCPUs (AMD EPYC).", "the guest's own crystal, relaxed in r²SCAN+rVV10, in our DFT code (2 atoms): 13 s on 8 vCPUs (AMD EPYC).", "the guest's own crystal, relaxed in PBEsol, in our DFT code (2 atoms): 9 s on 8 vCPUs (AMD EPYC)."]}